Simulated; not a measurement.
{"material": "amorphous Hf₈₅Al₁₅ oxynitride with 15% N", "family": "amorphous high-κ oxides", "design": {"base": "Hf", "second": "Al", "second_percent": 15, "third": null, "third_percent": 0, "fourth": null, "fourth_percent": 0, "nitrogen": 15}, "nominal_atomic_percent": {"Al": 5.38, "Hf": 30.46, "N": 9.62, "O": 54.54}, "method": "One cell of this glass, which learned potentials quenched from the melt and DFT then relaxed. One cell's values scatter about the glass's. Springs kept the hot anions from pairing. So fast a quench leaves more disorder than a real glass has, and the composition may really crystallise or unmix. VASP then calculated the cells in r²SCAN+rVV10 at one k-point, without spin. A cell counts as relaxed if no force is over 0.15 eV/Å. A learned potential proposes how the ions follow a strain or a field, and directions in which it slides are pinned. That can leave one cell's modulus a fifth too high. The moduli are Voigt's averages, an upper bound. Neighbours are counted within 1.32 times the cation's usual distance to its three nearest anions, and their means are over the cations. The mean bond length averages each kind of bond's median. The formation energy is from the elements' crystals and molecules, whose runs had their own cutoff and k-meshes, with no correction. The electrons' responses are plain r²SCAN's. The spectrum is of independent electrons on a finer mesh, with the empty bands raised by HSE06's shift. Tauc's line is fitted where α is 30,000 to 200,000 per cm, and no gap is given where it ends well below the cells' lowest transitions. The index is at 633 nm, from ε∞ in a finite field, with that spectrum's dispersion.", "check_against_measurements": {"summary": "Against measurements on dense films and bulk glasses of oxides and oxynitrides, this method's mean error, and its root-mean-square error in a change, were: density 1% low and 5% (45 cases); Young's modulus 18% low and 21% (29 cases); index 1% high and 3% (34 cases); dielectric constant κ 3% low and 37% (76 cases); Tauc gap 13% low and 23% (31 cases, and 1 with no value). Over amorphous materials of all sorts, they were 1% high and 2% for 50 bond lengths, and 1% high and 13% for 53 coordination numbers. No formation energy or thermal conductivity was compared.", "properties": {"density": {"bar": "met", "least_change_taken_as_resolved": "12%"}, "Young's modulus": {"bar": "missed, with an error in a change of 21% (23% among films), against a bar of 11% and 64% for predicting no change", "least_change_taken_as_resolved": "26%"}, "refractive index": {"bar": "missed, with an error in a change of 4.1% among films, against a bar of 3.5% and 19% for predicting no change", "least_change_taken_as_resolved": "7%"}, "dielectric constant κ": {"bar": "missed, with an error in a change of 37% (45% among films), against a bar of 15% and 90% for predicting no change", "least_change_taken_as_resolved": "57%"}, "Tauc gap": {"bar": "missed, with an error in a change of 23%, against a bar of 9% and 39% for predicting no change", "least_change_taken_as_resolved": "26%"}, "mean bond length": {"bar": "missed, with an error in a change of 2.7% among films, against a bar of 2% and 22% for predicting no change", "least_change_taken_as_resolved": "4%"}, "mean coordination number": {"bar": "missed, with an error in a change of 13% (15% among films), against a bar of 10% and 69% for predicting no change", "least_change_taken_as_resolved": "17%"}}}, "atoms_in_the_cell": {"Al": 5, "Hf": 32, "N": 11, "O": 55}, "density_g_per_cm3": 8.98, "youngs_modulus_gpa": 151.487, "mean_coordination": 5.838, "mean_bond_length_angstrom": 2.083, "formation_energy_ev_per_atom": -3.278, "bulk_modulus_gpa": 145.703, "shear_modulus_gpa": 57.091, "failures": [], "structure_from_the_learned_potential": {"cubic_cell_side_angstrom": 10.859, "positions_angstrom": {"Al": [[9.427, 8.155, 0.133], [4.415, 2.676, 7.359], [2.646, 7.599, 4.486], [5.238, 5.263, 8.589], [4.425, 9.389, 10.496]], "Hf": [[7.656, 7.903, 5.587], [10.728, 5.295, 0.632], [2.705, 4.386, 10.524], [3.878, 8.517, 7.185], [7.959, 2.013, 8.089], [3.465, 2.041, 2.94], [3.475, 7.039, 1.708], [8.732, 5.248, 2.965], [10.65, 7.589, 7.02], [0.926, 2.172, 1.132], [6.116, 4.123, 5.477], [1.607, 7.878, 9.975], [6.648, 2.029, 2.943], [8.366, 5.254, 7.548], [5.146, 9.964, 3.059], [6.799, 5.118, 0.414], [10.042, 10.651, 6.694], [1.116, 4.902, 3.922], [6.778, 7.586, 8.873], [4.895, 2.237, 0.023], [6.963, 7.844, 1.92], [2.751, 5.537, 6.952], [1.67, 2.219, 5.835], [1.713, 10.25, 3.944], [10.343, 8.031, 3.655], [5.95, 0.093, 6.284], [9.285, 2.725, 4.786], [0.327, 3.653, 8.098], [2.882, 0.546, 8.808], [7.008, 10.59, 10.732], [9.436, 0.532, 2.451], [10.619, 10.669, 9.846]], "N": [[4.674, 4.428, 7.006], [8.812, 4.8, 0.952], [0.077, 9.453, 8.083], [7.012, 5.378, 9.09], [4.801, 7.03, 8.392], [5.77, 9.401, 1.148], [9.613, 8.882, 5.604], [2.089, 6.177, 0.303], [8.382, 7.392, 7.533], [3.12, 2.794, 0.966], [1.442, 4.255, 6.132]], "O": [[0.267, 9.05, 0.12], [9.573, 0.915, 8.533], [8.285, 1.165, 4.03], [0.734, 0.384, 5.417], [3.551, 0.182, 3.833], [3.088, 8.595, 0.51], [8.667, 6.915, 4.128], [6.968, 5.867, 5.836], [3.655, 6.912, 5.804], [2.111, 3.068, 3.987], [1.517, 8.379, 3.219], [4.262, 10.586, 7.363], [2.707, 6.038, 3.392], [5.975, 0.49, 4.362], [5.959, 9.379, 9.421], [3.941, 2.274, 8.981], [10.014, 4.524, 4.441], [6.736, 8.78, 3.726], [1.742, 0.875, 2.398], [5.968, 8.877, 6.424], [10.349, 2.187, 3.035], [1.777, 7.202, 7.903], [0.744, 6.907, 5.168], [8.992, 8.309, 1.884], [6.311, 3.268, 1.176], [7.87, 3.482, 6.388], [7.622, 3.676, 3.816], [4.769, 4.382, 10.128], [6.911, 5.902, 2.436], [2.581, 9.126, 5.523], [10.374, 5.548, 7.573], [5.21, 6.564, 0.926], [5.107, 3.091, 3.94], [6.826, 1.513, 9.728], [3.021, 9.264, 9.047], [3.546, 1.858, 6.117], [2.217, 4.552, 8.632], [10.659, 6.215, 2.559], [10.443, 6.862, 10.217], [7.583, 0.667, 1.622], [7.647, 7.374, 10.784], [6.024, 2.013, 7.065], [10.302, 2.318, 6.43], [0.636, 3.656, 10.311], [1.498, 0.765, 10.274], [0.898, 4.065, 1.958], [1.499, 1.886, 7.891], [4.29, 0.309, 10.397], [9.157, 3.567, 8.616], [5.067, 1.13, 1.935], [10.553, 10.027, 3.255], [4.054, 8.283, 3.28], [10.131, 1.066, 0.628], [7.924, 0.295, 6.792], [8.731, 9.727, 10.331]]}}, "structure_relaxed_by_dft": {"cubic_cell_side_angstrom": 10.836, "positions_angstrom": {"Al": [[9.398, 8.139, 0.119], [4.412, 2.672, 7.347], [2.651, 7.565, 4.471], [5.228, 5.254, 8.582], [4.415, 9.367, 10.492]], "Hf": [[7.641, 7.912, 5.564], [10.697, 5.288, 0.621], [2.698, 4.375, 10.508], [3.843, 8.505, 7.18], [7.939, 2.011, 8.078], [3.466, 2.035, 2.942], [3.453, 7.038, 1.72], [8.711, 5.235, 2.962], [10.637, 7.583, 7.017], [0.913, 2.158, 1.133], [6.09, 4.163, 5.431], [1.605, 7.872, 9.963], [6.64, 2.024, 2.925], [8.354, 5.246, 7.528], [5.145, 9.956, 3.05], [6.763, 5.099, 0.419], [10.027, 10.645, 6.684], [1.113, 4.883, 3.918], [6.765, 7.579, 8.85], [4.891, 2.226, 0.025], [6.945, 7.814, 1.918], [2.754, 5.528, 6.933], [1.688, 2.199, 5.81], [1.708, 10.21, 3.917], [10.337, 7.995, 3.642], [5.916, 0.111, 6.283], [9.255, 2.716, 4.785], [0.333, 3.645, 8.077], [2.878, 0.542, 8.816], [6.995, 10.568, 10.701], [9.411, 0.507, 2.462], [10.591, 10.648, 9.838]], "N": [[4.689, 4.425, 6.992], [8.781, 4.787, 0.956], [0.1, 9.438, 8.07], [7.0, 5.374, 9.07], [4.778, 7.016, 8.391], [5.743, 9.363, 1.136], [9.62, 8.855, 5.597], [2.076, 6.17, 0.309], [8.38, 7.379, 7.518], [3.114, 2.785, 0.978], [1.454, 4.241, 6.106]], "O": [[0.253, 9.03, 0.134], [9.56, 0.914, 8.52], [8.264, 1.148, 4.029], [0.736, 0.381, 5.394], [3.542, 0.172, 3.821], [3.061, 8.588, 0.519], [8.631, 6.926, 4.093], [6.965, 5.886, 5.806], [3.672, 6.899, 5.79], [2.068, 3.038, 3.954], [1.54, 8.333, 3.177], [4.203, 10.58, 7.335], [2.722, 5.999, 3.393], [5.951, 0.517, 4.365], [5.934, 9.37, 9.39], [3.928, 2.28, 8.97], [9.993, 4.512, 4.443], [6.736, 8.795, 3.717], [1.728, 0.86, 2.394], [5.953, 8.874, 6.422], [10.31, 2.176, 3.033], [1.805, 7.209, 7.879], [0.768, 6.873, 5.137], [8.974, 8.3, 1.87], [6.316, 3.24, 1.176], [7.821, 3.474, 6.374], [7.609, 3.66, 3.81], [4.77, 4.367, 10.124], [6.88, 5.87, 2.437], [2.554, 9.091, 5.507], [10.368, 5.532, 7.536], [5.19, 6.552, 0.928], [5.09, 3.109, 3.904], [6.818, 1.522, 9.732], [3.015, 9.248, 9.047], [3.579, 1.892, 6.058], [2.215, 4.557, 8.605], [10.629, 6.19, 2.545], [10.414, 6.854, 10.167], [7.555, 0.623, 1.631], [7.621, 7.361, 10.768], [6.012, 1.979, 7.121], [10.293, 2.32, 6.425], [0.634, 3.648, 10.279], [1.486, 0.777, 10.267], [0.883, 4.054, 1.942], [1.522, 1.876, 7.864], [4.287, 0.307, 10.38], [9.142, 3.566, 8.588], [5.055, 1.121, 1.925], [10.537, 9.979, 3.26], [4.065, 8.266, 3.287], [10.089, 1.047, 0.639], [7.911, 0.298, 6.772], [8.698, 9.685, 10.261]]}}, "run_times": ["melt and quench on the learned potential PET-MAD-S 1.6 (with VASP's single points, to correct its pressure), 6 runs (98 to 103 atoms): 5,694 to 10,044 s each on 4 vCPUs (AMD EPYC).", "r²SCAN+rVV10 relaxation in VASP, 6 runs (98 to 103 atoms): 302 to 502 s each on 16 vCPUs (AMD EPYC, Intel Xeon).", "r²SCAN response to a field in VASP, 4 runs (98 to 103 atoms): 1,153 to 2,288 s each on 16 vCPUs (AMD EPYC, Intel Xeon).", "r²SCAN+rVV10 force constants in VASP, 4 runs (98 to 103 atoms): 561 to 811 s each on 16 vCPUs (AMD EPYC, Intel Xeon).", "r²SCAN+rVV10 elastic constants in VASP, 6 runs (98 to 103 atoms): 873 to 1,300 s each on 16 vCPUs (AMD EPYC, Intel Xeon).", "HSE06 levels in VASP, 4 runs (98 to 103 atoms): 159 to 264 s each on 16 vCPUs (AMD EPYC, Intel Xeon).", "r²SCAN optical spectrum in VASP, 4 runs (98 to 103 atoms): 486 to 862 s each on 16 vCPUs (AMD EPYC, Intel Xeon)."]}